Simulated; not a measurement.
{"formula": "RbAcCoO4", "space_group": "P2_1/m", "property": "band gap", "method": {"name": "HSE06, without phonons or spin–orbit coupling, but for the values that name the coupling", "program": "dft", "known_error": "In our tests on 44 magnetic insulators of 3d metals, HSE06 missed the measured gap, mostly an edge of absorption, by 0.7 eV on average, and was usually too wide."}, "notes": ["Whether the gap is direct is judged in the zone of the magnetic cell, which is twice as large as the crystal's primitive cell and folds its bands.", "Excitations within a partly filled d shell can absorb light far below this gap.", "That is with the moments along c, and is only an estimate, since a magnet's band edges may be other states in the two methods.", "The remaining notes are on the crystal's structure and ground state.", "r²SCAN+U can choose the wrong magnetic order, or give one to a crystal that really has none."], "structure": {"cell": {"a": 6.177, "b": 5.762, "c": 7.77, "beta": 104.97}, "sites": [["Rb", "2e", 0.2154, 0.25, 0.4293], ["Co", "2e", 0.7302, 0.25, 0.8208], ["Ac", "2e", 0.2649, 0.25, 0.9393], ["O", "2e", 0.9063, 0.25, 0.0458], ["O", "2e", 0.9191, 0.25, 0.683], ["O", "4f", 0.4578, 0.5094, 0.1933]], "relaxed_in": "r²SCAN+U (U = 2.3 eV on Co)", "starting_structure": "a calculated one from the Alexandria database"}, "values": {"band_gap_eV": 3.15, "gap_type": "direct", "least_direct_gap_eV": 3.15, "band_gap_with_spin_orbit_eV": 3.14, "sizes_of_the_largest_moments_within_atomic_spheres_μB": {"Co": 3.02, "O": 0.41}}, "ground_state": {"method": "r²SCAN+U", "program": "dft", "energy_above_hull_meV_per_atom": 91, "band_gap_eV": 1.88, "band_gap_with_spin_orbit_eV": 1.87, "magnetic_order": "antiferromagnetic"}, "notes_on_the_results": {"notes": ["The gap with spin–orbit coupling is HSE06's, less the 0.01 eV that the coupling takes from the gap in r²SCAN+U on this structure."]}, "run_times": {"this_property": ["HSE06 single point with band energies (28 atoms, 8 k-points, bands at 3 k-points, spin-polarised): 60 s on 32 vCPUs (Intel Xeon)."]}}